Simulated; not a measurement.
{"formula": "Ca5Cu2Ir2O12", "space_group": "P1", "property": "magnetic ground state among collinear orders", "method": {"name": "r²SCAN", "program": "The DFT code, and the DFT code for spin–orbit coupling, in r²SCAN's locally collinear form", "known_error": "On insulators without a U in our tests, it told rightly whether a magnet has a net moment or is an antiferromagnet in 124 of 135, missed measured ordered moments by 0.4 μB on average, and gave an order to 9 of 22 that really have none. Its competing phases and elements may have used any of our builds. Put on one zero, their energies agreed within 0.13 meV per atom in nine of ten, but about one magnetic run in fifty ended in another state."}, "notes": ["The moments are spins alone, and a site's is that within a sphere whose radius is about 0.4 of its atom's shortest bond. That holds only a third to three quarters of a 4d or 5d ion's spin.", "A label such as Cu1 counts that element's sites, in the structure's order.", "The values with spin–orbit coupling rest on a further run, with no atom moved and the spins started along c. All the others leave it out.", "r²SCAN binds monovalent Cu in oxides too weakly against divalent Cu and the metal, by about 0.1 eV for each Cu atom in our test against measurement. So it makes Cu₂O unstable against CuO and Cu, though the real one is stable.", "The magnetic orders were compared without spin–orbit coupling, which is strong on Ir, and can change which is lowest."], "caution": "Some of these results are doubtful; see the notes after them.", "structure": {"cell": {"a": 6.436, "b": 6.484, "c": 6.445, "alpha": 91.48, "beta": 92.32, "gamma": 90.63}, "sites": [["Ca", "1a", 0, 0, 0], ["Ca", "1a", 0.1329, 0.852, 0.4837], ["Ca", "1a", 0.4984, 0.117, 0.8649], ["Ca", "1a", 0.6455, 0.6166, 0.6951], ["Ca", "1a", 0.7968, 0.4846, 0.2004], ["Cu", "1a", 0.2163, 0.4745, 0.7552], ["Cu", "1a", 0.5594, 0.0037, 0.4099], ["Ir", "1a", 0.3883, 0.7275, 0.0896], ["Ir", "1a", 0.888, 0.2331, 0.5968], ["O", "1a", 0.1048, 0.6833, 0.1558], ["O", "1a", 0.1752, 0.178, 0.7144], ["O", "1a", 0.2963, 0.7671, 0.7917], ["O", "1a", 0.3531, 0.0189, 0.1841], ["O", "1a", 0.4348, 0.4486, 0.9693], ["O", "1a", 0.4965, 0.7126, 0.3812], ["O", "1a", 0.6001, 0.2873, 0.5042], ["O", "1a", 0.6725, 0.7974, 0.0196], ["O", "1a", 0.7818, 0.9488, 0.6357], ["O", "1a", 0.8199, 0.2993, 0.8843], ["O", "1a", 0.9455, 0.1555, 0.3204], ["O", "1a", 0.9781, 0.5264, 0.5623]], "relaxed_in": "r²SCAN", "starting_structure": "a calculated one from the Materials Project"}, "values": {"magnetic_order": "ferrimagnetic", "kind_of_order_is_decided_in_this_method": true, "net_moment_μB_per_formula_unit": 0.0, "site_moments_μB": {"Cu1": 0.61, "Cu2": -0.6, "Ir1": -0.76, "Ir2": 0.74, "O1": -0.24, "O2": 0.14, "O3": 0.05, "O4": -0.13, "O6": -0.15, "O8": -0.15, "O9": -0.04, "O10": 0.14, "O11": 0.25, "O12": 0.12}, "with_spin_orbit": {"sizes_of_spin_moments_μB": {"Cu": 0.61, "Ir": 0.68, "O": {"from": 0.02, "to": 0.23}}, "net_spin_moment_μB_per_formula_unit": 0.11}, "without_it_on_the_same_k_points": {"sizes_of_spin_moments_μB": {"Cu": 0.61, "Ir": 0.76, "O": {"from": 0.01, "to": 0.25}}, "net_spin_moment_μB_per_formula_unit": 0.0}, "list_of_orders": [{"order": "the ground state's order (spins opposed in none of the Cu1–Ir2 pairs at 2.75 Å, all of the Cu2–Ir2 pairs at 2.78 Å, none of the Cu2–Ir1 pairs at 2.88 Å, all of the Cu1–Cu2 pairs at 4.40 Å and all at 4.74 Å)", "energy_meV_per_magnetic_atom": -28}, {"order": "spins opposed in none of the Cu1–Ir2 pairs at 2.75 Å, all of the Cu2–Ir2 pairs at 2.78 Å, none of the Cu2–Ir1 pairs at 2.88 Å, all of the Cu1–Cu2 pairs at 4.40 Å and none at 4.74 Å", "energy_meV_per_magnetic_atom": -26}, {"order": "spins opposed in none of the Cu1–Ir2 pairs at 2.75 Å, all of the Cu2–Ir2 pairs at 2.78 Å, none of the Cu2–Ir1 pairs at 2.88 Å, none of the Cu1–Cu2 pairs at 4.40 Å and all at 4.74 Å", "energy_meV_per_magnetic_atom": -23}, {"order": "spins opposed in all of the Cu1–Ir2 pairs at 2.75 Å, all of the Cu2–Ir2 pairs at 2.78 Å, none of the Cu2–Ir1 pairs at 2.88 Å, all of the Cu1–Cu2 pairs at 4.40 Å and none at 4.74 Å", "energy_meV_per_magnetic_atom": -22}, {"order": "Cu opposed to Ir (spins opposed in all of the Cu1–Ir2 pairs at 2.75 Å, all of the Cu2–Ir2 pairs at 2.78 Å, all of the Cu2–Ir1 pairs at 2.88 Å, none of the Cu1–Cu2 pairs at 4.40 Å and none at 4.74 Å)", "energy_meV_per_magnetic_atom": -14.4}, {"order": "parallel spins", "energy_meV_per_magnetic_atom": 0}]}, "ground_state": {"method": "r²SCAN", "program": "The DFT code, and the DFT code for spin–orbit coupling, in r²SCAN's locally collinear form", "energy_above_hull_meV_per_atom": 91}, "notes_on_the_results": {"notes": ["By their coarse meshes of k-points, the list's energies can be several meV off.", "Its opposed Cu and Ir moments are equal, as in an antiferromagnet, and it counts as ferrimagnetic only because no symmetry relates their sites. Spins are parallel out to 2.76 Å, and opposed in all of the Cu2–Ir2 pairs at 2.79 Å and in all of the Cu1–Ir1 pairs at 2.85 Å.", "This is the lowest state found from 36 collinear starts. The list's distances and energies, per Cu or Ir atom, are from rougher runs with fewer k-points, on the structure relaxed from parallel spins. With the two compared states relaxed and with the full k-points, this state lies 31 meV per Cu or Ir atom below parallel spins. The list leaves out further states, from −23 up. In the list, the state at 0 is a metal.", "Without a U, the gap in r²SCAN of a compound with moments on an open d shell can be several times too narrow.", "The two runs' gaps are 0.44 eV with the coupling and 0.40 eV without it, and the gap that is given adds that change to the ground state's own. With the coupling, single spins ended up to 66° from their starting order and axis, so its changes include that.", "With spin–orbit coupling, Ir's spin density can point many ways within each atom, and r²SCAN has no unique form for that. The run with it takes the locally collinear form, which follows the spin's direction at each point. The gap and Ir's spin can depend strongly on that choice, and on the code. The projected form, which is the DFT code's default and takes only the spin along one axis, tends to give narrower gaps, and the multicollinear form wider ones. None is known to be the most accurate.", "The integral of the spin density's size, whatever its direction, is 5.44 μB per formula unit with the coupling and 5.74 without it."]}}